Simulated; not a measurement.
{"formula": "CaNbO4", "space_group": "P-1", "property": "Seebeck coefficient against doping and temperature", "of": {"carriers": "holes"}, "method": {"name": "Boltzmann equation at a constant relaxation time, on r²SCAN's bands with spin–orbit coupling", "program": "The DFT code and BoltzTraP2 26.3.1", "known_error": "In our only tests with gaps over 1 eV in r²SCAN, on three oxides and TiCoSb, whose gaps reach 2.2 eV, it fell short of all 14 measured coefficients, typically by a third."}, "notes": ["BoltzTraP2 interpolated the bands from 382 k-points that symmetry leaves distinct, and misses further points near the edges by about 1 meV.", "Each mass is that of one parabolic band with as many holes and the same conductivity or Seebeck coefficient.", "While one sign of carrier conducts, the coefficient depends on how the relaxation time changes with energy, and not on its length. The second set of values has scattering in proportion to the density of states, which in doped crystals missed measurements by more, nearly always falling short, and sometimes had the wrong sign.", "The highest power factor is sought among the dopings of 10¹⁷ to 10²¹ per cm³ that give the coefficient the carriers' own sign, and leave the Fermi level within 0.5 eV of the gap.", "Doping only moves the Fermi level in the static crystal's bands, which is crude at 10²¹ per cm³. Phonon drag and polarons are left out, and whether the crystal can be so doped or so heated isn't calculated.", "The remaining notes are on the crystal's structure and ground state.", "In a wide-gap oxide of Ti, V, Nb, Ta, Mo or W, the gap in r²SCAN is typically 0 to 15% below the measured edge of absorption, by our tests."], "caution": "Some of these results are doubtful; see the notes after them.", "structure": {"cell": {"a": 5.289, "b": 5.408, "c": 6.408, "alpha": 70.84, "beta": 78.31, "gamma": 83.44}, "sites": [["Ca", "2i", 0.2029, 0.4249, 0.235], ["Nb", "2i", 0.2723, 0.0827, 0.8496], ["O", "2i", 0.0158, 0.8058, 0.9269], ["O", "2i", 0.1766, 0.3476, 0.6175], ["O", "2i", 0.4873, 0.0544, 0.3848], ["O", "2i", 0.4966, 0.7532, 0.041]], "relaxed_in": "r²SCAN", "starting_structure": "a calculated one from the Alexandria database"}, "values": {"net_doping_per_cm3": [1e+18, 1e+19, 1e+20, 1e+21], "seebeck_coefficient_microvolt_per_K": {"300 K": [770, 571, 373, 172], "600 K": [793, 595, 396, 192], "900 K": [800, 602, 403, 198]}, "seebeck_coefficient_with_scattering_by_density_of_states_microvolt_per_K": {"300 K": [744, 546, 348, 156], "600 K": [786, 588, 389, 187], "900 K": [798, 600, 401, 197]}, "seebeck_coefficient_by_axis_microvolt_per_K": {"best conducting": {"300 K": [770, 572, 373, 171], "600 K": [791, 593, 394, 189], "900 K": [798, 600, 401, 196]}, "second": {"300 K": [750, 552, 355, 166], "600 K": [806, 607, 409, 210], "900 K": [815, 617, 418, 215]}, "third": {"300 K": [822, 624, 425, 223], "600 K": [823, 625, 426, 220], "900 K": [821, 622, 423, 218]}}, "conductivity_over_relaxation_time_1e18_per_ohm_m_s": {"300 K": [0.005, 0.05, 0.5, 4.6], "600 K": [0.0031, 0.031, 0.31, 2.9], "900 K": [0.0022, 0.022, 0.22, 2.0]}, "conductivity_over_relaxation_time_by_axis_1e18_per_ohm_m_s": {"best conducting": {"300 K": [0.014, 0.14, 1.3, 12], "600 K": [0.0085, 0.084, 0.84, 7.7], "900 K": [0.0059, 0.059, 0.58, 5.3]}, "second": {"300 K": [0.0013, 0.013, 0.12, 1.0], "600 K": [0.0008, 0.008, 0.079, 0.73], "900 K": [0.0006, 0.006, 0.06, 0.56]}, "third": {"300 K": [0.00022, 0.0022, 0.022, 0.22], "600 K": [0.00019, 0.0019, 0.019, 0.19], "900 K": [0.00015, 0.0015, 0.015, 0.14]}}, "fermi_level_below_the_valence_band_top_eV": {"300 K": [-0.18, -0.12, -0.06, 0.0], "600 K": [-0.41, -0.29, -0.17, -0.04], "900 K": [-0.65, -0.47, -0.29, -0.1]}, "conductivity_mass_in_electron_masses": {"300 K": [5.6, 5.6, 5.7, 6.2], "600 K": [9.0, 9.0, 9.0, 9.8], "900 K": [13, 13, 13, 14]}, "seebeck_mass_in_electron_masses": {"300 K": [8.5, 8.5, 8.4, 7.5], "600 K": [5.1, 5.1, 5.0, 4.5], "900 K": [3.6, 3.6, 3.5, 3.2]}, "highest_power_factor_over_relaxation_time_1e10_W_per_m_K2_s": {"300 K": 14, "600 K": 11, "900 K": 7.9}, "doping_at_that_power_factor_per_cm3": {"300 K": 8e+20, "600 K": 9e+20, "900 K": 9e+20}, "seebeck_coefficient_at_that_power_factor_microvolt_per_K": {"300 K": 189, "600 K": 202, "900 K": 205}, "gap_of_these_bands_eV": 3.52}, "ground_state": {"method": "r²SCAN", "program": "dft", "energy_above_hull_meV_per_atom": 67, "magnetic_order": "none"}, "notes_on_the_results": {"notes": ["The holes are so heavy that they may hop rather than move in bands, which the calculation assumes.", "The bands have a gap of 3.52 eV, against a gap of 3.53 eV without spin–orbit coupling.", "Within 0.3 eV of their top, the valence bands have maxima at Γ (one valley).", "The values without an axis are for grains of all orientations side by side. In so low a symmetry the axes are the conductivity's principal ones, which are found anew at each doping and temperature. It can conduct under 5% as well along the third as it does at best, so the coefficient there is of little use."]}, "run_times": {"this_property": ["r²SCAN+SOC single point with band energies, 2 runs (12 atoms, 60 k-points): 34 s (bands at 122 k-points) and 48 s (bands at 300 k-points) on 16 vCPUs (AMD EPYC).", "BoltzTraP2, band interpolation and Boltzmann transport (12 atoms, 9 bands, 382 irreducible k-points): 6 s on 4 vCPUs (AMD EPYC).", "BoltzTraP2, band interpolation and search for valleys (12 atoms, 9 bands, 382 irreducible k-points): 3 s on 4 vCPUs (AMD EPYC).", "Together these used 22 vCPU-minutes."]}}